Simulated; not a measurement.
{"material": "amorphous Ge₂₀Se₇₁S₉", "nominal_atomic_percent": {"Ge": 20.0, "S": 9.0, "Se": 71.0}, "how_its_cells_were_made": "A learned potential (a NEP) cooled 6 melts of about 100 atoms (starting temperature 1200 K) at 0.7 K/ps, under 0.3 GPa, and another, PET-MAD, annealed them. VASP, in r²SCAN+rVV10 without spin, then relaxed each glass's atoms and volume at 0 K. The melts were cooled under a load, which was chosen to bring six trial glasses near their measured densities. So fast a quench leaves more disorder than a real glass has, and the composition may really crystallise or unmix.", "cell": "Number 6 of 6. One cell's values scatter about the glass's.", "atoms_in_the_cell": {"Ge": 20, "S": 9, "Se": 71}, "structure": {"method": "A learned potential's quench, last relaxed in r²SCAN+rVV10 by our DFT code.", "cubic_cell_side_angstrom": 14.568, "positions_angstrom": {"Ge": [[4.32, 7.71, 1.04], [11.89, 6.46, 4.87], [9.23, 14.39, 11.62], [5.47, 5.04, 13.64], [11.11, 6.79, 11.78], [2.54, 10.81, 1.26], [13.4, 4.14, 11.81], [7.57, 10.95, 12.01], [2.07, 12.47, 8.11], [1.03, 6.55, 5.95], [6.97, 7.02, 3.22], [2.35, 4.64, 12.67], [11.93, 5.09, 8.79], [2.27, 9.95, 5.66], [1.69, 13.27, 14.27], [10.88, 11.58, 2.5], [8.24, 6.79, 5.95], [10.16, 8.66, 2.45], [1.87, 14.24, 11.12], [8.48, 12.81, 14.56]], "S": [[10.36, 10.12, 4.15], [9.97, 14.24, 13.71], [3.61, 4.1, 14.42], [0.6, 3.26, 12.88], [10.21, 5.61, 10.11], [6.97, 8.38, 4.99], [8.82, 10.75, 13.84], [5.58, 7.3, 13.82], [4.95, 6.26, 2.64]], "Se": [[13.09, 7.16, 8.36], [7.39, 6.17, 8.07], [13.4, 6.48, 12.17], [10.7, 3.96, 7.06], [5.51, 3.65, 6.13], [10.65, 9.13, 11.56], [13.51, 3.49, 9.54], [11.09, 6.5, 2.65], [5.75, 0.5, 10.61], [14.0, 13.9, 13.93], [4.24, 2.2, 7.47], [11.76, 1.69, 2.26], [14.2, 13.48, 11.62], [0.62, 10.96, 4.29], [5.08, 9.0, 10.79], [8.0, 5.14, 4.25], [1.77, 4.47, 3.13], [11.24, 4.53, 14.51], [10.93, 0.36, 6.71], [4.97, 1.91, 2.26], [7.38, 8.77, 11.09], [11.46, 9.91, 0.92], [1.62, 1.17, 9.3], [7.06, 0.29, 4.92], [4.28, 11.22, 5.49], [8.0, 8.25, 1.48], [13.66, 2.56, 1.22], [4.92, 9.71, 8.42], [11.45, 3.07, 12.69], [1.46, 4.27, 5.44], [10.81, 9.53, 9.27], [12.33, 4.2, 5.42], [14.2, 4.66, 2.2], [7.54, 12.39, 7.64], [13.91, 7.67, 4.73], [12.53, 11.2, 9.43], [9.81, 6.26, 13.69], [7.29, 4.05, 0.27], [7.66, 1.63, 11.38], [2.95, 7.74, 5.22], [5.62, 4.75, 11.25], [0.77, 6.53, 8.32], [5.41, 11.5, 12.73], [5.76, 0.56, 8.28], [0.8, 9.62, 2.39], [11.11, 0.59, 10.37], [7.14, 10.11, 7.87], [6.44, 1.88, 0.32], [8.71, 12.37, 10.49], [0.26, 14.06, 8.28], [4.71, 9.95, 1.73], [3.2, 13.19, 6.13], [9.59, 0.87, 8.55], [2.99, 0.32, 13.09], [12.87, 11.56, 7.15], [12.52, 0.15, 3.83], [2.14, 7.02, 12.72], [5.25, 14.49, 3.35], [5.27, 5.74, 7.15], [2.44, 13.1, 1.93], [1.98, 11.03, 13.53], [7.71, 12.65, 5.23], [10.88, 12.58, 6.38], [1.41, 10.2, 7.87], [6.25, 13.41, 13.95], [10.44, 7.59, 6.38], [3.2, 12.49, 10.2], [8.99, 13.02, 2.3], [1.99, 7.37, 0.46], [12.94, 12.77, 2.61], [3.45, 3.98, 10.69]]}}, "density": {"method": "The volume that VASP's r²SCAN+rVV10 gave after the learned potential's quench.", "known_error": "It was about 4% under the measured density in 32 chalcogenide glasses and films.", "g_per_cm3": 3.95}, "thermal_conductivity": {"method": "Calculated by the harmonic theory of Allen and Feldman, in r²SCAN+rVV10 without spin, by our plane-wave PAW DFT code. That relaxed the cell's atoms again at its volume, to 0.003 eV/Å, and found its force constants by perturbation theory, at 300 eV and Γ. They were interpolated to 4×4×4 wavevectors, with the long-ranged forces of the Born charges. A mode's diffusivity sums its couplings to the others by the heat flux, and we gave that sum's delta function a Gaussian's standard deviation of 0.4 meV, which is four spacings of the lower half of the modes. The modes have Bose–Einstein statistics, and the structure is frozen at every temperature. Anharmonicity, the long free paths of sound waves, any electrons' heat and a film's interfaces are left out.", "known_error": "It usually reads low, and it failed its check on changes. For about 35 chalcogenide glasses and films at room temperature, it gave a median of about 0.75 of the measured value, and 0.6 to 1.15 for eight in ten. Most bulk selenides read about 0.7, as did Ge₂Sb₂Te₅, the best-measured film, while one laboratory's films and two Te-rich glasses mostly read high. It followed the changes among bulk Ge–Ga–Se glasses, but among like tellurides it did worse than assuming none. Other temperatures are unchecked, and many such glasses soften or crystallise below 600 K.", "at_300_k_w_per_m_k": 0.125, "along_x_y_and_z_at_300_k_w_per_m_k": [0.106, 0.12, 0.15], "by_temperature_w_per_m_k": {"100 K": 0.114, "150 K": 0.12, "200 K": 0.123, "250 K": 0.125, "300 K": 0.125, "400 K": 0.126, "500 K": 0.127, "600 K": 0.127}}, "dielectric_response": {"method": "Perturbation theory in r²SCAN+rVV10 by our DFT code, on one shifted k-point, with the ions' part from the harmonic modes at Γ. One soft mode can dominate that part in a cell.", "known_error": "These weren't checked against measurements, and defect levels in a quenched cell's gap can inflate them. In 99 chalcogenide cells the electronic constant was a median 6% above that of a method in VASP, and the static one 9%.", "electronic_dielectric_constant": 6.03, "static_dielectric_constant": 7.58, "mean_born_charges_e": {"Ge": 2.35, "S": -1.47, "Se": -0.48}}, "run_times": ["r²SCAN+rVV10 relaxation, perturbation theory with a field and Allen–Feldman sums in our DFT code (100 atoms): 957 s on 16 vCPUs (AMD EPYC)."]}